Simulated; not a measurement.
{"formula": "Sr3Pd3Al2", "space_group": "Pnma", "property": "Bader charges", "method": {"name": "r²SCAN, with Bader's analysis of the density", "program": "our DFT code", "known_error": "In our tests on over 100 crystals, our DFT code's and VASP's mean charges of an element differed by 0.01 e in the median, and by about 0.3 e at most, in perchlorates, where our DFT code's match a calculation with all the electrons."}, "notes": ["Sites are numbered by element in the order of the structure's list, and are given only where an element's atoms differ by 0.05 e or more.", "A Bader charge is not an oxidation state: in a salt it's usually smaller, and in an alloy it also counts how the atoms share the space.", "Our own script averages the atoms' charges, and gives any maximum of the density on a bond between two like atoms of a non-metal or metalloid to those atoms.", "Electrons between the atoms, as in an electride, count as an atom's unless the density has a maximum there."], "structure": {"cell": {"a": 8.155, "b": 15.158, "c": 6.493}, "sites": [["Sr", "4c", 0.1499, 0.25, 0.113], ["Sr", "8d", 0.0067, 0.107, 0.6481], ["Pd", "4c", 0.3039, 0.25, 0.5432], ["Pd", "8d", 0.1474, 0.043, 0.1028], ["Al", "8d", 0.1494, 0.5904, 0.8697]], "relaxed_in": "r²SCAN", "starting_structure": "a calculated one from the Alexandria database"}, "values": {"mean_charges_e": {"Sr": 1.32, "Pd": -2.01, "Al": 1.04}, "charges_of_unlike_sites_e": {"Sr1": 1.28, "Sr2": 1.34}, "mean_basin_volumes_Å3": {"Sr": 21.1, "Pd": 35.9, "Al": 14.9}}, "ground_state": {"method": "r²SCAN", "program": "our DFT code", "energy_above_hull_meV_per_atom": 8, "magnetic_order": "none"}, "run_times": {"this_property": ["Our DFT code, r²SCAN single point with Bader charges (32 atoms, 120 k-points): 1.9 min on 16 vCPUs (Intel Xeon)."]}}